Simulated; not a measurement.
{"formula": "Mg2SnS4", "space_group": "Pnma", "property": "point defect", "of": {"defect": "Al on Sn's site"}, "method": {"name": "HSE06 supercell at one k-point, with the atoms held where r²SCAN left them after a search in PBEsol, and corrected for its size", "program": "VASP 6.6.1, with our DFT code for the band gap and the permittivities, and pydefect 0.10.1 for the correction", "known_error": "Only two deep acceptors' levels were checked, which were 0.06 and 0.13 eV deeper than measured; it binds localised holes less deeply than our study in r²SCAN, by up to 2 eV in the widest gaps."}, "notes": ["Charges from +3 to −1 were calculated, in a supercell of 56 atoms whose images lie 9.8 Å apart. There, at one mean-value k-point, away from Γ, VASP relaxed 15 defect structures with PBEsol, and then, with r²SCAN, the best at each charge that the defect held. A relaxation stops, often at its first step in the second functional, once it is predicted to gain under 4 meV more in the first or 8 meV in the second, and that gain is counted. One that runs out of steps may have up to 50 meV left. The size correction (after Kumagai and Oba) uses a static permittivity of 9.5 to 10.8 by axis.", "VASP then ran HSE06 on three of the defect's structures and on the perfect cell, with the atoms held. Those are the states that were stable in r²SCAN or might become so, and the hybrid hasn't tested any other charge. The valence-band top is the perfect cell's highest level, moved by r²SCAN's step from its k-point to the true top, and the gap of 3.2 eV is HSE06's by our DFT code. These values leave out spin–orbit coupling, which hardly changes the ground state's gap.", "This Al has no valence electron left to give once the defect's charge is −1, so at +1 the further holes are on the host's atoms. Only the nearest neighbours are listed, so longer bonds may be left out.", "The remaining notes are on the crystal's structure and ground state.", "The gap in r²SCAN is typically 20 to 30% too narrow, by our tests."], "caution": "Some of these results are doubtful; see the notes after them.", "values": {"host_band_gap_eV": 3.24, "stable_charges": null, "transition_levels": [{"charges": "+1/-1", "above_valence_band_eV": null, "below_conduction_band_eV": null}]}, "structure": {"cell": {"a": 13.011, "b": 7.541, "c": 6.242}, "sites": [["Mg", "4a", 0, 0, 0], ["Mg", "4c", 0.2306, 0.25, 0.4987], ["Sn", "4c", 0.41, 0.25, 0.9247], ["S", "4c", 0.0752, 0.25, 0.7511], ["S", "4c", 0.4078, 0.25, 0.3036], ["S", "8d", 0.1683, 0.5041, 0.2428]], "relaxed_in": "r²SCAN", "starting_structure": "a calculated one from the Materials Project"}, "ground_state": {"method": "r²SCAN", "program": "our DFT code", "energy_above_hull_meV_per_atom": 10, "magnetic_order": "none"}, "notes_on_the_results": {"notes": ["As the Fermi level rises through the gap, the defect's charge seems to go from +1 to −1. (+1/−1) isn't settled: at a charge of 0, the study in r²SCAN, with self-interaction taken out, traps its hole, and the hybrid binds it less than that study does, and by under 0.6 eV if at all, on a structure from that study. Whatever that state's energy, the charges +1 and −1 cross 0.50 eV above the valence-band top and 2.75 eV below the conduction-band bottom, so the acceptor level is at least that deep. The charge of +1 may not be stable at all, since the state at a charge of 0 may lie lower.", "Counting from the valence-band top, the study from r²SCAN's energies, in the same gap, has (+1/0) unsettled at 0.12 eV; (0/−1) at 0.76 eV. That study's energy at a charge of 0 isn't plain r²SCAN's, whose self-interaction tends to spread a carrier. The trapped hole's energy is taken from its orbital, as calculated in the same structure without that carrier.", "At a charge of −1, it has 4 S at 2.24 to 2.27 Å, where Sn had 4 S at 2.37 to 2.41 Å. At a charge of +1, it has 4 S at 2.22 to 2.38 Å, where Sn had 4 S at 2.37 to 2.41 Å, and lies 0.4 Å off the site, and one S atom has moved 1.1 Å off its site, and two S have formed a bond of 2.13 Å.", "With self-interaction taken out, the study in r²SCAN traps a hole 0.76 eV from the valence-band top, at a charge of 0. Methods can differ by half an eV or more on such a carrier, even on one structure.", "These further numbers aren't settled. A state at a charge of 0 isn't counted, since a carrier is bound less than in r²SCAN with its self-interaction taken out. If it is counted, then by HSE06's own states, at +1, 0 and −1, the metastable (0/−1) lies 0.39 eV above the valence-band top.", "HSE06 often makes so wide a gap too narrow, by a few tenths of an eV or, in the widest, by over 2 eV, so levels may lie further from one edge or both than is given, and one just inside the true gap may be missed."]}, "run_times": {"this_property": ["Our DFT code, r²SCAN single point (28 atoms, 18 k-points): 11 s on 4 vCPUs (AMD EPYC).", "Our DFT code, HSE06 single point (28 atoms, 18 k-points): 98 s on 32 vCPUs (Intel Xeon).", "Our DFT code, r²SCAN single point with band energies (28 atoms, 32 k-points, bands at 4 k-points): 16 s on 4 vCPUs (AMD EPYC).", "Our DFT code, r²SCAN DFPT Γ-point phonons, permittivity and Born charges with their ground state (28 atoms, 24 k-points, further k-points of its own for the field's response): 2.8 min on 16 vCPUs (AMD EPYC).", "pydefect, finite-size charge corrections, 24 runs: 2 to 3 s each on 4 vCPUs, summing to 50 s.", "Its runs, timed or not, include those on the perfect crystal, and the semilocal search for the defect's structures."]}}